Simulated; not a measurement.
{"material": "amorphous Al₀.₈Y₀.₂O₁.₅ on GaAs", "family": "amorphous insulators on silicon, germanium and other cubic channels", "design": {"channel": "GaAs", "host": "Al", "guest": "Y", "share": 0.2, "nitrogen": 0}, "what": "one cell of amorphous Al₀.₈Y₀.₂O₁.₅", "formula": "Al37Y9O69", "method": "Quenched from the melt with the learned potential PET-MAD, which also gave the vibrations, and relaxed with its cell in r²SCAN (our DFT code). The gap with vibrations is from one snapshot, so its difference from the gap at rest is noisy. A gap is at Γ. It passes over one filled level for every 20 anions, and up to as many empty ones that are spread over fewer than ten atoms. Our DFT code is version 0.2.0, and VASP is version 6.6.1, in our patched build r10. PET-MAD gives forces in two ways, as the gradient of its energy and by a quicker direct prediction, which needn't agree with it. This cell was quenched with the gradient, and the glasses in the method's own check against measurements with the direct forces. The optical permittivity is from r²SCAN in VASP.", "check_against_measurements": {"summary": "This method failed its check, against internal photoemission from one group on 12 channels and photoemission from seven groups on silicon. Between channels, a change in the insulator's conduction edge over the channel's valence edge was 0.68 eV off (root mean square), where 0.5 was allowed and predicting no change gives 0.70. A change of insulator was 0.69 eV off for electrons, against 0.64, and 0.87 for holes, against 0.92. Without silica, both were about twice as far off as predicting no change. Against internal photoemission, the conduction edges of insulators other than silica lay 0.5 eV too low on silicon, on average, and 0.5 eV too high on germanium. Barriers for holes were 0.7 eV too high on average, and Al₂O₃'s and HfO₂'s on silicon 0.9 to 2.3 eV too high. Nine of the alloy channels weren't compared, SiGe among them. The channel's gap, which the barrier for electrons subtracts, is unchecked, as are the density, the permittivity and the bonds.", "properties": {}}, "caveats": ["By our own rule, a cell is partly crystallised if its cations' strongest Bragg peak is over half a perfect crystal's. Glassy ones have 0.15 to 0.4 of it, and some lie between.", "The hybrid's gaps of these glasses can miss those of real films by about 2 eV either way. Silica's is 9.9 eV against a measured 8.9 (Afanas'ev and Stesmans, 2000)."], "quench_ps": 13.8, "partly_crystallised": false, "density_g_cm3": 3.604, "optical_permittivity_zz": 2.985, "gap_ev": {"r2scan": 4.665, "hse06": 5.703, "dielectric_dependent_pbe0": 7.29, "dielectric_dependent_pbe0_with_vibrations": 6.987}, "cations": {"Al": {"anions_around": 4.486, "median_bond_angstrom": 1.804}, "Y": {"anions_around": 6.778, "median_bond_angstrom": 2.331}}, "largest_force_left_ev_angstrom": 0.025, "structure_from_learned_potential": {"lattice_angstrom": [[11.014, 0.0, 0.0], [0.0, 11.014, 0.0], [0.0, 0.0, 11.014]], "sites_fractional": [["O", 0.4455, 0.944, 0.393], ["O", 0.8225, 0.6159, 0.1954], ["O", 0.6643, 0.4823, 0.0036], ["O", 0.0524, 0.2457, 0.1614], ["Al", 0.4893, 0.3658, 0.3031], ["O", 0.8203, 0.1432, 0.8062], ["O", 0.7368, 0.919, 0.7499], ["Al", 0.695, 0.7567, 0.1845], ["Al", 0.7086, 0.4936, 0.1606], ["Al", 0.2567, 0.235, 0.4518], ["O", 0.4976, 0.831, 0.6675], ["Al", 0.8651, 0.9929, 0.8095], ["Al", 0.4716, 0.8396, 0.0521], ["O", 0.4874, 0.6828, 0.0004], ["Al", 0.6188, 0.9381, 0.6464], ["O", 0.7946, 0.5003, 0.6831], ["Al", 0.5033, 0.669, 0.6781], ["Al", 0.5324, 0.2117, 0.5788], ["Al", 0.841, 0.1935, 0.6569], ["Al", 0.6922, 0.227, 0.3196], ["O", 0.1143, 0.4193, 0.9976], ["O", 0.9734, 0.0477, 0.302], ["O", 0.2883, 0.2564, 0.0528], ["O", 0.7055, 0.2416, 0.6018], ["Al", 0.2446, 0.774, 0.1261], ["Al", 0.754, 0.6549, 0.6686], ["O", 0.9673, 0.2962, 0.6554], ["O", 0.6384, 0.3455, 0.2191], ["O", 0.5668, 0.9245, 0.9392], ["O", 0.4404, 0.6886, 0.4019], ["O", 0.8831, 0.3692, 0.8778], ["Al", 0.1036, 0.4298, 0.4411], ["O", 0.1281, 0.6676, 0.5374], ["Y", 0.664, 0.4272, 0.5449], ["Y", 0.8613, 0.8857, 0.4013], ["O", 0.0377, 0.8974, 0.4932], ["Al", 0.9549, 0.4418, 0.9968], ["Al", 0.0413, 0.0077, 0.6006], ["O", 0.8499, 0.3897, 0.1126], ["O", 0.8266, 0.8785, 0.188], ["O", 0.715, 0.7323, 0.0213], ["O", 0.382, 0.1709, 0.5241], ["O", 0.8477, 0.9083, 0.9456], ["O", 0.2401, 0.4981, 0.3809], ["Al", 0.601, 0.6339, 0.3866], ["Y", 0.4605, 0.0891, 0.8844], ["O", 0.232, 0.0636, 0.2221], ["O", 0.968, 0.5038, 0.49], ["O", 0.5768, 0.2657, 0.4214], ["O", 0.5231, 0.5532, 0.7957], ["Y", 0.7204, 0.2859, 0.9545], ["Al", 0.7008, 0.8405, 0.8954], ["Al", 0.9443, 0.3333, 0.2283], ["Y", 0.932, 0.7382, 0.0763], ["O", 0.1589, 0.1137, 0.5803], ["Y", 0.2228, 0.4223, 0.1806], ["O", 0.5338, 0.0739, 0.6746], ["O", 0.2087, 0.7609, 0.7744], ["O", 0.0942, 0.2631, 0.3955], ["O", 0.2662, 0.6087, 0.0939], ["Al", 0.9937, 0.6172, 0.6012], ["Al", 0.1289, 0.2542, 0.6664], ["O", 0.743, 0.5347, 0.39], ["Al", 0.5987, 0.9328, 0.3669], ["O", 0.157, 0.2288, 0.8158], ["O", 0.4192, 0.4591, 0.1888], ["O", 0.6618, 0.0711, 0.2925], ["O", 0.5947, 0.6146, 0.2116], ["O", 0.6765, 0.7822, 0.3498], ["O", 0.3456, 0.2695, 0.303], ["O", 0.0114, 0.9731, 0.7516], ["O", 0.8769, 0.7248, 0.603], ["O", 0.9718, 0.7216, 0.3493], ["Al", 0.3415, 0.1619, 0.1705], ["Al", 0.2202, 0.319, 0.9241], ["Al", 0.4602, 0.4023, 0.7953], ["Al", 0.083, 0.0909, 0.186], ["O", 0.6859, 0.7032, 0.8051], ["O", 0.3617, 0.6129, 0.6142], ["Al", 0.9253, 0.429, 0.7392], ["Al", 0.8661, 0.9973, 0.0834], ["O", 0.0224, 0.0146, 0.0585], ["Al", 0.6142, 0.6122, 0.926], ["O", 0.3127, 0.4298, 0.8545], ["Al", 0.1132, 0.779, 0.4179], ["O", 0.5043, 0.4812, 0.4192], ["O", 0.4803, 0.1131, 0.1027], ["O", 0.3094, 0.019, 0.7908], ["Al", 0.3675, 0.557, 0.4593], ["Y", 0.1678, 0.9308, 0.8945], ["O", 0.1181, 0.7748, 0.0216], ["Al", 0.2463, 0.7247, 0.6262], ["O", 0.2013, 0.3536, 0.5614], ["O", 0.3992, 0.7666, 0.1923], ["Y", 0.3539, 0.993, 0.5986], ["O", 0.5866, 0.8888, 0.1671], ["O", 0.0174, 0.4663, 0.2789], ["O", 0.269, 0.8338, 0.5075], ["O", 0.6847, 0.9516, 0.5031], ["Al", 0.9657, 0.1656, 0.4068], ["O", 0.3213, 0.8909, 0.0221], ["O", 0.2032, 0.7983, 0.2862], ["O", 0.0408, 0.5376, 0.7327], ["Al", 0.3572, 0.8172, 0.3525], ["Al", 0.6168, 0.0432, 0.139], ["Al", 0.4355, 0.6109, 0.1402], ["O", 0.6228, 0.6366, 0.5713], ["O", 0.9123, 0.0948, 0.544], ["O", 0.8495, 0.2612, 0.3423], ["Y", 0.1669, 0.6021, 0.9007], ["O", 0.4973, 0.3551, 0.6464], ["O", 0.7479, 0.1072, 0.0686], ["O", 0.5367, 0.2785, 0.8757], ["O", 0.9664, 0.5932, 0.961], ["Al", 0.8991, 0.5749, 0.345]]}, "structure_after_r2scan": {"lattice_angstrom": [[10.938, 0.082, 0.078], [0.082, 11.206, -0.022], [0.078, -0.022, 10.912]], "sites_fractional": [["O", 0.4438, 0.9392, 0.3949], ["O", 0.8256, 0.6228, 0.1932], ["O", 0.6669, 0.4879, 0.0071], ["O", 0.0432, 0.2393, 0.1526], ["Al", 0.4908, 0.3678, 0.3013], ["O", 0.8181, 0.1424, 0.8073], ["O", 0.7351, 0.9211, 0.7498], ["Al", 0.6967, 0.7547, 0.1852], ["Al", 0.7124, 0.4969, 0.1674], ["Al", 0.2581, 0.2341, 0.4467], ["O", 0.5003, 0.831, 0.6656], ["Al", 0.8632, 0.9942, 0.8094], ["Al", 0.47, 0.8401, 0.0556], ["O", 0.4871, 0.6857, 0.9996], ["Al", 0.6191, 0.938, 0.6429], ["O", 0.7921, 0.4969, 0.6853], ["Al", 0.507, 0.6711, 0.6803], ["Al", 0.5322, 0.2125, 0.5766], ["Al", 0.8397, 0.1949, 0.6588], ["Al", 0.6903, 0.2238, 0.3141], ["O", 0.1135, 0.4221, 0.0012], ["O", 0.9716, 0.047, 0.2993], ["O", 0.2905, 0.2619, 0.0528], ["O", 0.7044, 0.2423, 0.6007], ["Al", 0.2428, 0.7727, 0.1278], ["Al", 0.7547, 0.6497, 0.6692], ["O", 0.9664, 0.295, 0.6573], ["O", 0.6381, 0.3419, 0.2123], ["O", 0.5665, 0.9284, 0.9455], ["O", 0.4373, 0.686, 0.4033], ["O", 0.8817, 0.3688, 0.8818], ["Al", 0.1033, 0.4256, 0.4409], ["O", 0.1319, 0.6681, 0.5399], ["Y", 0.6642, 0.4246, 0.5432], ["Y", 0.8609, 0.8867, 0.397], ["O", 0.0342, 0.8976, 0.4931], ["Al", 0.9529, 0.4447, 0.9983], ["Al", 0.0405, 0.0078, 0.5997], ["O", 0.8504, 0.3967, 0.119], ["O", 0.8268, 0.8785, 0.1875], ["O", 0.714, 0.7349, 0.0191], ["O", 0.3826, 0.1698, 0.5211], ["O", 0.8464, 0.9085, 0.945], ["O", 0.2403, 0.4964, 0.3842], ["Al", 0.6002, 0.6332, 0.3873], ["Y", 0.4624, 0.0934, 0.881], ["O", 0.2322, 0.0725, 0.2246], ["O", 0.9695, 0.505, 0.4907], ["O", 0.5759, 0.2681, 0.4187], ["O", 0.5269, 0.552, 0.7954], ["Y", 0.7161, 0.291, 0.9656], ["Al", 0.699, 0.8422, 0.8941], ["Al", 0.9455, 0.3316, 0.2296], ["Y", 0.9285, 0.7397, 0.0661], ["O", 0.1584, 0.1112, 0.5803], ["Y", 0.2266, 0.4288, 0.1805], ["O", 0.5345, 0.0743, 0.6717], ["O", 0.2078, 0.7592, 0.7778], ["O", 0.0916, 0.2613, 0.3922], ["O", 0.2673, 0.6099, 0.0961], ["Al", 0.9985, 0.6138, 0.6038], ["Al", 0.1286, 0.2514, 0.6654], ["O", 0.7441, 0.5269, 0.3782], ["Al", 0.5972, 0.9306, 0.3605], ["O", 0.1642, 0.2335, 0.8145], ["O", 0.4224, 0.4633, 0.1888], ["O", 0.6569, 0.0709, 0.2902], ["O", 0.5954, 0.6169, 0.2119], ["O", 0.6765, 0.7784, 0.3512], ["O", 0.3471, 0.274, 0.3008], ["O", 0.0117, 0.973, 0.7521], ["O", 0.8804, 0.7189, 0.612], ["O", 0.9713, 0.7189, 0.355], ["Al", 0.3415, 0.1671, 0.1693], ["Al", 0.2205, 0.3235, 0.9247], ["Al", 0.4617, 0.405, 0.7959], ["Al", 0.0824, 0.091, 0.1824], ["O", 0.6797, 0.7067, 0.8017], ["O", 0.3648, 0.6151, 0.618], ["Al", 0.9246, 0.4272, 0.7412], ["Al", 0.8684, 0.9968, 0.0844], ["O", 0.026, 0.0103, 0.056], ["Al", 0.6154, 0.6138, 0.926], ["O", 0.3131, 0.4345, 0.8577], ["Al", 0.1107, 0.7776, 0.4218], ["O", 0.506, 0.482, 0.4186], ["O", 0.4792, 0.113, 0.0997], ["O", 0.3118, 0.017, 0.7939], ["Al", 0.367, 0.5562, 0.4621], ["Y", 0.1684, 0.9265, 0.8956], ["O", 0.1175, 0.771, 0.0223], ["Al", 0.2487, 0.7268, 0.6284], ["O", 0.2, 0.3479, 0.5585], ["O", 0.3992, 0.7656, 0.1944], ["Y", 0.3532, 0.9949, 0.5967], ["O", 0.5853, 0.8889, 0.1729], ["O", 0.0201, 0.4624, 0.2787], ["O", 0.2674, 0.8356, 0.5118], ["O", 0.6853, 0.9508, 0.4976], ["Al", 0.9639, 0.1638, 0.4049], ["O", 0.3178, 0.888, 0.0271], ["O", 0.2015, 0.7986, 0.2893], ["O", 0.0437, 0.5299, 0.7324], ["Al", 0.356, 0.8152, 0.3554], ["Al", 0.6151, 0.0397, 0.1343], ["Al", 0.437, 0.6128, 0.1408], ["O", 0.6257, 0.6337, 0.5683], ["O", 0.9123, 0.0969, 0.545], ["O", 0.847, 0.2586, 0.3413], ["Y", 0.1683, 0.5999, 0.8998], ["O", 0.4945, 0.3545, 0.6454], ["O", 0.7482, 0.1052, 0.0684], ["O", 0.5375, 0.2824, 0.8774], ["O", 0.9649, 0.592, 0.9564], ["Al", 0.9023, 0.5751, 0.3428]]}, "run_times": ["r²SCAN and HSE06 on the channel's crystal in our DFT code (8 atoms): 46 s on 16 vCPUs (Intel Xeon).", "melt and quench of the insulator on the channel with PET-MAD, 10 runs (250 atoms): 612 to 1,715 s each on 16 vCPUs (AMD EPYC, Intel Xeon).", "r²SCAN relaxation of the stack in our DFT code, 10 runs (250 atoms): 239 to 473 s each on 16 vCPUs (AMD EPYC, Intel Xeon).", "melt, quench and vibrations of the glass with PET-MAD, on its energy's gradient, 6 runs (115 atoms): 5,129 to 5,191 s each on 4 vCPUs (AMD EPYC).", "r²SCAN relaxation of the glass in our DFT code, 6 runs (115 atoms): 86 to 581 s each on 16 vCPUs (AMD EPYC, Intel Xeon).", "levels of the glass in our DFT code, once with HSE06 and twice with dielectric-dependent PBE0, 6 runs (115 atoms): 126 to 533 s each on 16 vCPUs (AMD EPYC, Intel Xeon)."]}